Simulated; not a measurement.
{"formula": "MgZn3S4", "space_group": "P-43m", "property": "point defect", "of": {"defect": "Ni on Mg's site"}, "method": {"name": "HSE06 supercell at one k-point, with the atoms held where r²SCAN left them after a search in PBEsol, and corrected for its size", "program": "VASP 6.6.1, with our DFT code for the band gap and the permittivities, and pydefect 0.10.1 for the correction", "known_error": "Twelve levels of V to Ni in five semiconductors, none an oxide or halide, lay 0.2 eV too near the valence band on average and up to 0.75."}, "notes": ["Where Ni has a partly filled d or f shell, its levels are less sure, since its structures and spins come from semilocal functionals, and a hybrid too can misplace such a shell.", "An electron that might trap itself beside it wasn't sought. Only the nearest neighbours are listed, so longer bonds may be left out.", "The remaining notes are on the crystal's structure and ground state.", "The gap in r²SCAN is typically 20 to 30% too narrow, by our tests."], "caution": "Some of these results are doubtful; see the notes after them.", "values": {"host_band_gap_eV": 3.57, "stable_charges": [1, 0, -1], "transition_levels": [{"charges": "+1/0", "above_valence_band_eV": 0.09, "below_conduction_band_eV": 3.48}, {"charges": "0/-1", "above_valence_band_eV": 2.56, "below_conduction_band_eV": 1.01}]}, "structure": {"cell": {"a": 5.458}, "sites": [["Mg", "1a", 0, 0, 0], ["Zn", "3c", 0, 0.5, 0.5], ["S", "4e", 0.2562, 0.2562, 0.2562]], "relaxed_in": "r²SCAN", "starting_structure": "a calculated one from the Materials Project"}, "ground_state": {"method": "r²SCAN", "program": "our DFT code", "energy_above_hull_meV_per_atom": 19, "magnetic_order": "none"}, "notes_on_the_results": {"notes": ["Charges from +4 to −2 were calculated, in a supercell of 48 atoms whose images lie 9.5 Å apart. There, at one mean-value k-point, away from Γ, VASP relaxed 31 defect structures with PBEsol, and then, with r²SCAN, the best at each charge that the defect held. A relaxation stops, often at its first step in the second functional, once it is predicted to gain under 4 meV more in the first or 8 meV in the second, and that gain is counted. One that runs out of steps may have up to 50 meV left. The size correction (after Kumagai and Oba) uses a static permittivity of 8.0.", "VASP then ran HSE06 on six of the defect's structures and on the perfect cell, with the atoms held. Those are the states that were stable in r²SCAN or might become so, with any other spin that lay lowest in PBEsol but that neither of the two could hold, and the hybrid hasn't tested any other charge. The valence-band top is the perfect cell's highest level, moved by r²SCAN's step from its k-point to the true top, and the gap of 3.6 eV is HSE06's by our DFT code.", "As the Fermi level rises through the gap, the defect's charge goes from +1 to 0, then −1. (+1/0) lies 0.09 eV above the valence-band top and 3.48 eV below the conduction-band bottom. (0/−1) lies 2.56 eV above the valence-band top and 1.01 eV below the conduction-band bottom.", "Counting from the valence-band top, the study from r²SCAN's energies, in the same gap, has (+1/0) at 0.62 eV; (0/−1) at 2.56 eV.", "At a charge of 0, with two unpaired electrons and 88% of the atoms' spin on one Ni, it has 4 S at 2.29 to 2.32 Å, where Mg had 4 S at 2.42 Å. At a charge of −1, with one unpaired electron and 95% of the atoms' spin on one Ni, it has 4 S at 2.29 Å, where Mg had 4 S at 2.42 Å. At a charge of +1, with three unpaired electrons and 67% of the atoms' spin on one Ni, it has 4 S at 2.26 Å, where Mg had 4 S at 2.42 Å.", "In HSE06 some of the charge is in a band at a charge of +4 and +2, so those are left out.", "The level (+1/0) lies so near the valence-band top that the charge +1 may not be stable. HSE06 often makes so wide a gap too narrow, by a few tenths of an eV or, in the widest, by over 2 eV, so levels may lie further from one edge or both than is given, and one just inside the true gap may be missed."]}, "run_times": {"this_property": ["Our DFT code, r²SCAN single point (8 atoms, 54 k-points): 6 s on 4 vCPUs (AMD EPYC).", "Our DFT code, HSE06 single point with band energies (8 atoms, 54 k-points, bands at 1 k-point): 13 s on 16 vCPUs (AMD EPYC).", "Our DFT code, r²SCAN single point with band energies (8 atoms, 108 k-points, bands at 4 k-points): 4 s on 4 vCPUs (AMD EPYC).", "Our DFT code, r²SCAN DFPT Γ-point phonons, permittivity and Born charges with their ground state (8 atoms, 5×5×5 k-mesh, further k-points of its own for the field's response): 27 s on 16 vCPUs (Intel Xeon).", "pydefect, finite-size charge corrections, 38 runs: 2 to 3 s each on 4 vCPUs, summing to 87 s.", "Its runs, timed or not, include those on the perfect crystal, and the semilocal search for the defect's structures."]}}